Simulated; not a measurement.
{"formula": "BaSr3Zn", "space_group": "C2/m", "property": "relaxed structure and formation energy", "method": {"name": "r²SCAN", "program": "dft", "known_error": "On alloys and other crystals with few anions or none in our tests, it missed measured formation enthalpies by 0.05 eV per atom and volumes by 1.5% on average. Its competing phases and elements may have used any of our builds. Put on one zero, their energies agreed within 0.13 meV per atom in nine of ten, but about one magnetic run in fifty ended in another state."}, "notes": ["A learned potential took the relaxation's first steps, and DFT finished it. No distortion of lower symmetry was looked for, except any that an order of spins or orbitals brings, so the crystal may be unstable against one.", "The hull is built from a list of measured and predicted phases of these elements, in the same method. Most of those were relaxed by a learned potential and then loosely by DFT, which in a few left the potential's cell as it was.", "The states at the Fermi level are averaged over about 0.1 eV.", "A label such as Sr1 counts that element's sites, in the structure's order.", "The formation energy is relative to bcc Ba, fcc Sr (ferromagnetic in r²SCAN, unlike the real metal; the moments lower that metal by about 8 meV per Sr atom) and hcp Zn.", "Our list of phases has no other structure of this formula, so none was compared.", "r²SCAN can give a metal moments that are too large, or that the real one lacks, and can choose the wrong order."], "values": {"formation_energy_eV_per_atom": -0.041, "energy_above_hull_meV_per_atom": 46, "cohesive_energy_eV_per_atom": 1.82, "band_gap_eV": 0.0, "states_at_fermi_level_per_eV_per_atom": 0.72, "unenhanced_sommerfeld_coefficient_mJ_per_K2_per_mol_of_atoms": 1.7, "density_g_per_cm3": 3.1, "volume_Å3_per_atom": 49.85, "magnetic_order": "ferromagnetic", "kind_of_order_is_decided_in_this_method": true, "net_moment_μB_per_formula_unit": 0.84, "dimensions_of_bonding": 3, "is_polar": false, "nearest_neighbours_Å": {"Sr–Zn": 3.18, "Ba–Zn": 3.31}, "neighbours": {"Ba": "2 Zn at 3.31 and 3.53 Å (111° apart), 1 Ba at 3.90 Å and 7 Sr at 4.24 to 4.37 Å", "Sr1": "1 Zn at 3.18 Å, 5 Sr (1 at 4.29, 2 at 4.30 and 2 at 4.33 Å) and 1 Ba at 4.31 Å", "Sr2": "2 Zn at 3.25 and 3.43 Å (108° apart), 4 Sr at 3.95 to 4.33 Å and 3 Ba (1 at 4.24, 1 at 4.25 and 1 at 4.37 Å)", "Zn": "5 Sr (1 at 3.18, 2 at 3.25 and 2 at 3.43 Å) and 2 Ba at 3.31 and 3.53 Å"}, "lowest_mixture_of_other_formulas": [{"formula": "BaSr17", "space_group": "C2/m", "share_of_atoms": 0.514, "formation_energy_eV_per_atom": -0.006, "structure_is_by_analogy": true}, {"formula": "Ba2Zn", "space_group": "I4/mmm", "share_of_atoms": 0.257, "formation_energy_eV_per_atom": -0.149, "structure_is_from": "the Materials Project"}, {"formula": "SrZn", "space_group": "Pnma", "share_of_atoms": 0.229, "formation_energy_eV_per_atom": -0.201, "structure_is_from": "the Materials Project"}], "energy_above_that_mixture_meV_per_atom": 46}, "structure": {"cell": {"a": 13.582, "b": 10.259, "c": 9.105, "beta": 128.2}, "sites": [["Ba", "4i", 0.0724, 0, 0.2637], ["Sr", "4i", 0.4709, 0, 0.7061], ["Sr", "8j", 0.2208, 0.205, 0.7651], ["Zn", "4i", 0.2344, 0, 0.0746]], "relaxed_in": "r²SCAN", "before_relaxation": {"source": "a calculated one from the Alexandria database", "space_group": "C2/m", "cell": {"a": 13.645, "b": 9.979, "c": 9.136, "beta": 127.2}, "sites": [["Ba", "4i", 0.0775, 0, 0.2634], ["Sr", "4i", 0.4757, 0, 0.7284], ["Sr", "8j", 0.2083, 0.2097, 0.7511], ["Zn", "4i", 0.2266, 0, 0.0546]]}}, "run_times": {"relaxation_and_ground_state": ["The learned potential PET-MAD, first guess at the structure, which DFT may not use (10 atoms): 18 s on 4 vCPUs (AMD EPYC).", "r²SCAN single point, 2 runs (10 atoms): 24 s (4×4×4 k-mesh, light settings) and 67 s (24 k-points, spin-polarised) on 4 vCPUs (Intel Xeon).", "r²SCAN single point, 15 runs (spin-polarised): from 24 s (20 atoms, 36 k-points, light settings) to 2.8 min (40 atoms, 16 k-points, light settings) on 16 vCPUs, summing to 15 min.", "r²SCAN relaxation, 7 runs (spin-polarised): from 47 s (10 atoms, 192 k-points, 2 steps) to 35 min (40 atoms, 24 k-points, 14 steps) on 16 vCPUs, summing to 64 min.", "r²SCAN single point with band energies (10 atoms, 192 k-points, bands at 149 k-points, spin-polarised): 4.2 min on 16 vCPUs (Intel Xeon).", "Together these used 22 vCPU-hours."]}}